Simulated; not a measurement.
{"material": "Hf0.5Zr0.5O2 with Ti on 12.5% of the cation sites, as a (111) film at 0% biaxial strain", "wanted": "its permittivity, stiffness and piezoelectric constants", "series": ["Hf0.5Zr0.5O2 with n Ti on cation sites, in a cell of 32 formula units, as a (111) film at 0% strain: the number n changes", "Hf0.5Zr0.5O2 with 4 X on cation sites, in a cell of 32 formula units, as a (111) film at 0% strain: the element X changes", "Fluorite oxides with 4 Ti on cation sites, in a cell of 32 formula units, as a (111) film at 0% strain: the host changes", "Hf0.5Zr0.5O2 with 4 Ti on cation sites, in a cell of 32 formula units, as a (111) film: the strain changes"], "method": "Plane-wave PAW DFT in our DFT code, at 0 K, in a neutral periodic cell of 32 formula units, Hf14Zr14Ti4O64, with a smooth cutoff centred at 570 eV (510 in HSE06). Structures were searched with the learned potential PET-MAD, and relaxed on the forces of r²SCAN+rVV10. The cations are in one fixed quasi-random arrangement. The search for the tetragonal phase leans against forms in which Hf and Zr lose their eighth bond, so such a form can lie lower. The film is a bulk cell with no surfaces, whose plane is held at this strain from the same composition's stress-free polar phase (positive is tensile). It can stretch and shear out of that plane. The other phases are clamped to that plane, each in the lowest of the orientations that fit it best. One that wasn't found may last in an orientation that fits less well. Values in r²SCAN, PBEsol and LDA are each relaxed again in that functional, on its own lattice. Gaps are between the last filled and the first empty level on four k-points that include Γ, after a search for lower electronic states, and HSE06's are on the r²SCAN+rVV10 structures. Optical permittivities and Born charges are by perturbation theory, on k-points that our DFT code refines. The ions' harmonic response, the stiffness and the Berry phases are by finite differences on the k-point (¼, ¼, ¼).", "definitions": "Permittivities are relative and at fixed strain, stiffnesses are at fixed field, and piezoelectric constants are the proper ones. All are those of one domain, with no part from moving walls, hopping defects or a change of phase. Axes 1, 2 and 3 are x, y and z, which lie along or near each cell's a, b and c. In the polar phase a is the long axis, and c points along the polarisation as counted from the fluorite structure. The tetragonal phase has a cell like the fluorite's, and its fourfold axis is that of its largest shift, which is usually a. d33f is along the normal of the film, with the plane across it clamped. A mean is a third of the trace. Stiffnesses are the slopes of the stress in the strained state, and C13 is that of σ3. The effective polar frequency is that at which one vibration with all the Born charges' strength would give the ions' part of the permittivity. The shifts are means along axis 3, for a field or a strain along it, and linearity is tested only there. Coordinations are Hoppe's effective ones.", "known_errors": ["Mean errors of r²SCAN+rVV10 against measurements at room temperature, with marks that were set beforehand: monoclinic and polar fluorites' static permittivity, 17% on 4 values (mark 25%); bulk yttria-stabilised zirconia's static permittivity, 21% on 4 values (mark 20%) and 44% on 1 change with doping, which misses; doped tetragonal and cubic films' static permittivity, 41% on 6 values (mark 25%), which misses; yttria-stabilised zirconia's optical permittivity, 9% on 1 value (mark 10%).", "For HfO2 and its alloys alone, the sizes were off by these amounts: static permittivity −31 to +145% (8 values).", "For ZrO2 and its alloys alone, the sizes were off by these amounts: static permittivity −11 to +27% (6 values); optical permittivity +9% (1 value).", "Laboratories differ by up to about half on these permittivities. Stiffnesses, piezoelectric constants, strained films and uncompensated vacancies weren't checked against measurements.", "Against denser k-meshes, in one or two doped cells, the semilocal permittivities, stiffnesses and e33 moved by 0.2% at most, and the shears' e by under 2%, but the one k-point splits tetragonal HfO2's two equal principal values by up to 6%.", "In 16 polar cells VASP, along our DFT code's patterns of shifts, differed on average by 2.9% in the ions' part of ε33, 3.7% in e33 and 0.6% in C33.", "In 3 doped hafnias, the standard deviation between two or three quasi-random arrangements was 0 to 2% in the monoclinic phase's mean static permittivity, 1 to 5% in the polar one's, 18 to 39% in the tetragonal one's and 7 to 43% in e33.", "In 5 doped zirconias, the standard deviation between two or three quasi-random arrangements was 0 to 1% in the monoclinic phase's mean static permittivity, 1 to 10% in the polar one's, 2 to 7% in the tetragonal one's and 3 to 32% in e33."], "doubts": ["Some of these results are doubtful; see the notes after them."], "phases": {"polar orthorhombic (Pca2₁)": {"mean_static_permittivity": {"r²SCAN+rVV10": 27.7, "r²SCAN": 29.2, "PBEsol": 29.1, "LDA": 26.3}, "static_permittivity_normal_to_the_film": {"r²SCAN+rVV10": 26.7, "r²SCAN": 28.2, "PBEsol": 28.1, "LDA": 26.1}, "static_permittivity_11_22_33": {"r²SCAN+rVV10": [22.9, 29.8, 30.3], "r²SCAN": [23.4, 31.6, 32.5], "PBEsol": [24.6, 32.0, 30.8], "LDA": [23.1, 29.1, 26.8]}, "mean_optical_permittivity": {"r²SCAN+rVV10": 5.14, "r²SCAN": 5.09, "PBEsol": 5.61, "LDA": 5.63}, "e33_C_per_m2": {"r²SCAN+rVV10": -2.26, "r²SCAN": -2.27, "PBEsol": -2.08, "LDA": -1.88}, "e31_C_per_m2": {"r²SCAN+rVV10": -3.51, "r²SCAN": -4.12, "PBEsol": -3.24, "LDA": -2.1}, "e32_C_per_m2": {"r²SCAN+rVV10": -2.58, "r²SCAN": -2.69, "PBEsol": -2.4, "LDA": -1.93}, "e15_C_per_m2": {"r²SCAN+rVV10": -0.54, "r²SCAN": -0.63, "PBEsol": -0.54, "LDA": -0.39}, "e24_C_per_m2": {"r²SCAN+rVV10": 0.68, "r²SCAN": 0.61, "PBEsol": 0.75, "LDA": 0.85}, "d33f_pm_per_V": {"r²SCAN+rVV10": -3.86, "r²SCAN": -5.2, "PBEsol": -3.52, "LDA": -2.14}, "C11_C22_C33_GPa": {"r²SCAN+rVV10": [295, 378, 368], "r²SCAN": [241, 370, 367], "PBEsol": [293, 364, 354], "LDA": [377, 396, 378]}, "C23_C13_C12_GPa": {"r²SCAN+rVV10": [110, 65, 103], "r²SCAN": [107, 48, 82], "PBEsol": [109, 71, 106], "LDA": [128, 109, 149]}, "C44_C55_C66_GPa": {"r²SCAN+rVV10": [86, 79, 124], "r²SCAN": [83, 67, 114], "PBEsol": [80, 74, 118], "LDA": [86, 89, 132]}, "gap_eV": {"r²SCAN+rVV10": 3.34, "r²SCAN": 3.35, "PBEsol": 2.95, "LDA": 2.97, "HSE06": 4.61}, "lattice_constants_A": {"r²SCAN+rVV10": [5.24, 4.991, 5.036], "r²SCAN": [5.272, 5.001, 5.053], "PBEsol": [5.23, 4.986, 5.029], "LDA": [5.174, 4.95, 4.983]}, "what_explains_them_in_r²SCAN+rVV10": {"volume_per_cation_site_A3": 32.92, "density_g_per_cm3": 7.867, "by_element": {"Ti": {"coordination": 6.0, "bond_A": 2.011, "bader_charge_e": 2.36, "mean_born_charge_e": 5.28, "shift_against_O_pm_per_MV_per_cm": 1.33, "shift_against_O_pm_per_percent_of_strain": -1.91}, "Hf": {"coordination": 6.7, "bond_A": 2.126, "bader_charge_e": 2.73, "mean_born_charge_e": 5.31, "shift_against_O_pm_per_MV_per_cm": 0.9, "shift_against_O_pm_per_percent_of_strain": -1.35}, "Zr": {"coordination": 6.7, "bond_A": 2.139, "bader_charge_e": 2.69, "mean_born_charge_e": 5.37, "shift_against_O_pm_per_MV_per_cm": 0.99, "shift_against_O_pm_per_percent_of_strain": -1.41}, "O": {"coordination": 3.3, "bond_A": 2.113, "bader_charge_e": -1.33, "mean_born_charge_e": -2.67}}, "mean_stress_in_the_plane_GPa": -0.2, "anions'_mean_polar_shift_A": 0.276, "effective_polar_frequency_per_cm": 288, "ions'_part_of_the_permittivity_33": {"linear": 25.2, "between fields of ±1 MV/cm": 25.3}, "with_the_ions_clamped": {"e33_C_per_m2": 0.66, "C33_GPa": 442}, "ions'_part_of_e33_C_per_m2": {"linear": -2.92, "between strains of ±0.5%": -2.92}}}, "tetragonal (P4₂/nmc)": {"orientation": "It has its fourfold axis at about 55° to the film's normal.", "mean_static_permittivity": {"r²SCAN+rVV10": 54.7, "PBEsol": 69.8, "LDA": 62.9}, "static_permittivity_normal_to_the_film": {"r²SCAN+rVV10": 63.4, "PBEsol": 97.9, "LDA": 83.9}, "static_permittivity's_principal_values": {"r²SCAN+rVV10": [19.3, 50.0, 94.7], "PBEsol": [20.7, 47.5, 141.3], "LDA": [20.4, 50.7, 117.6]}, "mean_optical_permittivity": {"r²SCAN+rVV10": 5.05, "PBEsol": 5.51, "LDA": 5.54}, "gap_eV": {"r²SCAN+rVV10": 3.59, "PBEsol": 3.16, "LDA": 3.15, "HSE06": 4.87}, "lattice_constants_A": {"r²SCAN+rVV10": [5.254, 5.041, 5.04], "PBEsol": [5.24, 5.035, 5.037], "LDA": [5.175, 4.995, 4.999]}, "share_of_Hf_and_Zr_with_eight_bonds_of_those_that_vacancies_allow": {"r²SCAN+rVV10": 0.54, "PBEsol": 0.5, "LDA": 0.57}, "no_value": {"r²SCAN": "It relaxed to a structure nearer to the polar phase. It ended 0.13 Å rms from the pure polar phase, with 0 atoms over 0.7 Å from its sites, and 16% of the way to the Pbcn phase."}, "what_explains_them_in_r²SCAN+rVV10": {"angles_deg": [89.4, 89.7, 89.3], "volume_per_cation_site_A3": 33.37, "density_g_per_cm3": 7.761, "by_element": {"Ti": {"coordination": 4.8, "bond_A": 1.918, "bader_charge_e": 2.35, "mean_born_charge_e": 5.32, "shift_against_O_pm_per_MV_per_cm": 2.18}, "Hf": {"coordination": 6.2, "bond_A": 2.113, "bader_charge_e": 2.73, "mean_born_charge_e": 5.33, "shift_against_O_pm_per_MV_per_cm": 2.13}, "Zr": {"coordination": 6.5, "bond_A": 2.141, "bader_charge_e": 2.7, "mean_born_charge_e": 5.4, "shift_against_O_pm_per_MV_per_cm": 2.25}, "O": {"coordination": 3.0, "bond_A": 2.095, "bader_charge_e": -1.33, "mean_born_charge_e": -2.68}}, "mean_stress_in_the_plane_GPa": 0.5, "anions'_mean_tetragonal_shift_along_a_b_c_A": [0.34, 0.02, 0.03], "effective_polar_frequency_per_cm": 194, "ions'_part_of_the_permittivity_33": {"linear": 51.5, "between fields of ±1 MV/cm": 52.7}}}, "monoclinic (P2₁/c)": {"orientation": "It has its long axis (when stress-free) at about 55° to the film's normal, its twofold axis at about 55° to the film's normal and the normal within its acute angle.", "mean_static_permittivity": {"r²SCAN+rVV10": 28.6, "r²SCAN": 29.8, "PBEsol": 29.5, "LDA": 27.9}, "static_permittivity_normal_to_the_film": {"r²SCAN+rVV10": 25.4, "r²SCAN": 26.0, "PBEsol": 26.5, "LDA": 25.5}, "static_permittivity's_principal_values": {"r²SCAN+rVV10": [17.6, 28.9, 39.5], "r²SCAN": [18.0, 30.2, 41.1], "PBEsol": [18.6, 29.7, 40.2], "LDA": [17.8, 27.7, 38.3]}, "mean_optical_permittivity": {"r²SCAN+rVV10": 4.91, "r²SCAN": 4.89, "PBEsol": 5.35, "LDA": 5.37}, "gap_eV": {"r²SCAN+rVV10": 3.55, "r²SCAN": 3.52, "PBEsol": 3.13, "LDA": 3.16, "HSE06": 4.83}, "lattice_constants_A": {"r²SCAN+rVV10": [5.039, 5.14, 5.377], "r²SCAN": [5.054, 5.153, 5.398], "PBEsol": [5.037, 5.134, 5.371], "LDA": [4.996, 5.096, 5.316]}, "what_explains_them_in_r²SCAN+rVV10": {"angles_deg": [84.8, 88.4, 90.6], "volume_per_cation_site_A3": 34.65, "density_g_per_cm3": 7.474, "by_element": {"Ti": {"coordination": 5.3, "bond_A": 1.969, "bader_charge_e": 2.36, "mean_born_charge_e": 5.36, "shift_against_O_pm_per_MV_per_cm": 0.75}, "Hf": {"coordination": 6.4, "bond_A": 2.117, "bader_charge_e": 2.73, "mean_born_charge_e": 5.28, "shift_against_O_pm_per_MV_per_cm": 0.52}, "Zr": {"coordination": 6.1, "bond_A": 2.115, "bader_charge_e": 2.69, "mean_born_charge_e": 5.38, "shift_against_O_pm_per_MV_per_cm": 0.58}, "O": {"coordination": 3.1, "bond_A": 2.097, "bader_charge_e": -1.33, "mean_born_charge_e": -2.67}}, "mean_stress_in_the_plane_GPa": 2.4, "effective_polar_frequency_per_cm": 278, "ions'_part_of_the_permittivity_33": {"linear": 14.9, "between fields of ±1 MV/cm": 15.0}}}}, "r²SCAN+rVV10_structure_of_the_polar_phase": {"cell_A": [[10.48, -0.011, 0.0], [0.008, 9.981, 0.0], [0.008, -0.011, 10.072]], "fractional_positions": {"Ti": "0.9790 0.9959 0.9971; 0.7704 0.4916 0.7476; 0.4754 0.4986 0.4922; 0.5172 0.2589 0.2568", "Hf": "0.9832 0.9903 0.5011; 0.0167 0.7610 0.2485; 0.9852 0.4922 0.5016; 0.0147 0.2573 0.7486; 0.7356 0.7538 0.4982; 0.7335 0.2630 0.5046; 0.5145 0.7506 0.7468; 0.5168 0.7589 0.2486; 0.4836 0.4861 0.0060; 0.5194 0.2639 0.7512; 0.2669 0.9919 0.2465; 0.2341 0.7593 0.0019; 0.2339 0.7602 0.4984; 0.2345 0.2543 0.9979", "Zr": "0.0149 0.7599 0.7532; 0.9829 0.4897 0.9975; 0.0146 0.2570 0.2511; 0.7643 0.9899 0.7508; 0.7652 0.9951 0.2476; 0.7369 0.7548 0.9985; 0.7639 0.4903 0.2540; 0.7310 0.2604 0.0040; 0.4881 0.9934 0.9975; 0.4870 0.9923 0.5012; 0.2658 0.9906 0.7528; 0.2677 0.4918 0.7490; 0.2652 0.4883 0.2505; 0.2382 0.2586 0.4989", "O": "0.8650 0.8549 0.8736; 0.8837 0.8533 0.6226; 0.8650 0.8542 0.3727; 0.8912 0.8608 0.1194; 0.9315 0.5869 0.8161; 0.8156 0.5867 0.5742; 0.9339 0.5915 0.3228; 0.8164 0.5880 0.0730; 0.8592 0.3583 0.8693; 0.8883 0.3564 0.6244; 0.8652 0.3553 0.3763; 0.8832 0.3520 0.1235; 0.9349 0.0878 0.8259; 0.8171 0.0915 0.5727; 0.9321 0.0897 0.3224; 0.8194 0.0864 0.0642; 0.6143 0.8828 0.8713; 0.6343 0.8853 0.6223; 0.6159 0.8961 0.3722; 0.6373 0.8907 0.1225; 0.6872 0.6450 0.8104; 0.5625 0.6463 0.5610; 0.6841 0.6616 0.3182; 0.5669 0.6565 0.0705; 0.6138 0.3918 0.8834; 0.6491 0.3921 0.6406; 0.6059 0.3941 0.3869; 0.6294 0.3931 0.1350; 0.6786 0.1530 0.8292; 0.5707 0.1588 0.5755; 0.6809 0.1680 0.3182; 0.5658 0.1588 0.0833; 0.3657 0.8516 0.8734; 0.3851 0.8507 0.6230; 0.3671 0.8603 0.3724; 0.3874 0.8550 0.1234; 0.4344 0.5870 0.8232; 0.3183 0.5882 0.5637; 0.4346 0.5903 0.3251; 0.3163 0.5870 0.0708; 0.3653 0.3525 0.8755; 0.3948 0.3631 0.6206; 0.3677 0.3575 0.3745; 0.3875 0.3465 0.1299; 0.4352 0.0901 0.8177; 0.3182 0.0886 0.5682; 0.4369 0.1037 0.3168; 0.3147 0.0848 0.0639; 0.1110 0.8983 0.8832; 0.1337 0.8947 0.6267; 0.1163 0.8962 0.3764; 0.1380 0.8908 0.1288; 0.1840 0.6612 0.8206; 0.0694 0.6598 0.5700; 0.1851 0.6617 0.3187; 0.0666 0.6571 0.0699; 0.1145 0.3917 0.8736; 0.1368 0.3930 0.6240; 0.1150 0.3945 0.3747; 0.1342 0.3859 0.1229; 0.1852 0.1621 0.8155; 0.0667 0.1588 0.5689; 0.1844 0.1603 0.3155; 0.0629 0.1453 0.0632"}}, "notes_on_the_results": {"doubts": ["In every method the tetragonal cell has distorted with the cell's own period, and only 50 to 57% of the Hf and Zr that could have eight bonds keep them. That can halve its permittivity.", "In r²SCAN+rVV10, r²SCAN and PBEsol the monoclinic cell lies 25 to 28% of the way from the pure phase to the polar phase, so its permittivity can be far from an undistorted one's."]}, "run_times": ["one phase's search with PET-MAD, and its r²SCAN+rVV10 relaxations in our DFT code, 3 runs (96 atoms): 193 to 444 s each on 4 vCPUs (AMD EPYC).", "one phase's search with PET-MAD, and its r²SCAN+rVV10 relaxations in our DFT code, 3 runs (96 atoms): 168 to 699 s each on 8 vCPUs (AMD EPYC).", "one phase's r²SCAN+rVV10 relaxations in our DFT code as a clamped film, with starts and steps from PET-MAD, 3 runs (96 atoms): 197 to 426 s each on 8 vCPUs (AMD EPYC).", "r²SCAN+rVV10 relaxations and responses to fields and strains, for 3 phases, in our DFT code (96 atoms): 4,145 s on 16 vCPUs (AMD EPYC).", "the phases relaxed again in r²SCAN, in our DFT code, with steps from PET-MAD (96 atoms): 645 s on 8 vCPUs (Intel Xeon).", "r²SCAN relaxations and responses to fields and strains, for 2 phases, in our DFT code (96 atoms): 2,392 s on 16 vCPUs (Intel Xeon).", "the phases relaxed again in PBEsol, in our DFT code, with steps from PET-MAD (96 atoms): 135 s on 8 vCPUs (AMD EPYC).", "PBEsol relaxations and responses to fields and strains, for 3 phases, in our DFT code (96 atoms): 1,626 s on 16 vCPUs (AMD EPYC).", "the phases relaxed again in LDA, in our DFT code, with steps from PET-MAD (96 atoms): 614 s on 8 vCPUs (Intel Xeon).", "LDA relaxations and responses to fields and strains, for 3 phases, in our DFT code (96 atoms): 1,002 s on 16 vCPUs (AMD EPYC).", "HSE06 single points in our DFT code, with a search for lower electronic states (96 atoms): 29 s on one H100."]}